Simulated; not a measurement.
{"formula": "BaSrMnZn2As2O2", "space_group": "I4mm", "property": "relaxed structure and formation energy", "method": {"name": "r²SCAN", "program": "dft", "known_error": "On magnetic metals in our tests, it missed measured formation enthalpies by 0.08 eV per atom and volumes by 2% on average. Its competing phases and elements may have used any of our builds. Put on one zero, their energies agreed within 0.13 meV per atom in nine of ten, but about one magnetic run in fifty ended in another state."}, "notes": ["A learned potential took the relaxation's first steps, and DFT finished it. No distortion of lower symmetry was looked for, except any that an order of spins or orbitals brings, so the crystal may be unstable against one.", "The hull is built from a list of measured and predicted phases of these elements, in the same method. Most of those were relaxed by a learned potential and then loosely by DFT, which in a few left the potential's cell as it was.", "In our tests the cohesive energies of 22 transition metals missed by 0.4 eV per atom on average, and a compound carries its elements' errors in proportion.", "The states at the Fermi level are averaged over about 0.1 eV.", "A label such as As1 counts that element's sites, in the structure's order.", "Our list of phases has no other structure of this formula, so none was compared.", "r²SCAN can give a metal moments that are too large, or that the real one lacks, and can choose the wrong order."], "caution": "Some of these results are doubtful; see the notes after them.", "structure": {"cell": {"a": 4.176, "c": 19.122}, "sites": [["Ba", "2a", 0, 0, 0], ["Sr", "2a", 0, 0, 0.1781], ["Mn", "2a", 0, 0, 0.6013], ["Zn", "4b", 0, 0.5, 0.3344], ["As", "2a", 0, 0, 0.411], ["As", "2a", 0, 0, 0.7561], ["O", "4b", 0, 0.5, 0.0959]], "relaxed_in": "r²SCAN", "before_relaxation": {"source": "a calculated one from the Open Quantum Materials Database", "space_group": "I4mm", "cell": {"a": 4.214, "c": 19.165}, "sites": [["Ba", "2a", 0, 0, 0], ["Sr", "2a", 0, 0, 0.1783], ["Mn", "2a", 0, 0, 0.601], ["Zn", "4b", 0, 0.5, 0.3366], ["As", "2a", 0, 0, 0.4149], ["As", "2a", 0, 0, 0.7579], ["O", "4b", 0, 0.5, 0.0968]]}}, "values": {"formation_energy_eV_per_atom": -1.562, "energy_above_hull_meV_per_atom": 25, "cohesive_energy_eV_per_atom": 3.94, "band_gap_eV": 0.0, "states_at_fermi_level_per_eV_per_atom": 0.06, "unenhanced_sommerfeld_coefficient_mJ_per_K2_per_mol_of_atoms": 0.13, "density_g_per_cm3": 5.9, "volume_Å3_per_atom": 18.53, "magnetic_order": "antiferromagnetic", "kind_of_order_is_decided_in_this_method": false, "net_moment_μB_per_formula_unit": 0.0, "dimensions_of_bonding": 3, "is_polar": true, "nearest_neighbours_Å": {"Mn–O": 2.09, "Zn–As": 2.55, "Sr–O": 2.61, "Ba–O": 2.78}, "neighbours": {"Ba": "4 O at 2.78 Å, 1 Sr at 3.41 Å and 4 As at 3.41 Å [BaO₄As₄ square antiprism]", "Sr": "4 O at 2.61 Å, 4 Mn at 3.30 Å and 4 As at 3.31 Å", "Mn": "4 O at 2.09 Å and 1 As at 2.96 Å [MnO₄As square pyramid]", "Zn": "4 As (2 at 2.55 and 2 at 2.57 Å) and 4 Zn at 2.95 Å [ZnAs₄ tetrahedron]", "As1": "4 Zn at 2.55 Å and 4 Ba at 3.41 Å", "As2": "4 Zn at 2.57 Å, 1 Mn at 2.96 Å and 4 Sr at 3.31 Å", "O": "2 Mn at 2.09 Å (174° apart), 2 Sr at 2.61 Å and 2 Ba at 2.78 Å"}, "shortest_distances_of_other_pairs_Å": {"Ba–Mn": 3.53, "Sr–Zn": 3.65, "Ba–Zn": 3.79}, "lowest_mixture_of_other_formulas": [{"formula": "BaZn2As2", "space_group": "Pnma", "share_of_atoms": 0.468, "formation_energy_eV_per_atom": -0.84, "structure_is_from": "the Materials Project"}, {"formula": "Sr4Mn2O7", "space_group": "P2_1/c", "share_of_atoms": 0.211, "formation_energy_eV_per_atom": -2.765, "structure_is_by_analogy": true}, {"formula": "Sr2Mn2O5", "space_group": "Pbam", "share_of_atoms": 0.196, "formation_energy_eV_per_atom": -2.637, "structure_is_from": "the Materials Project"}, {"formula": "BaMn2As2", "space_group": "I4/mmm", "share_of_atoms": 0.088, "formation_energy_eV_per_atom": -0.992, "structure_is_from": "the Materials Project"}, {"formula": "Sr4Zn51", "space_group": "R-3", "share_of_atoms": 0.038, "formation_energy_eV_per_atom": -0.219, "structure_is_from": "the Materials Project"}], "energy_above_that_mixture_meV_per_atom": 25}, "notes_on_the_results": {"notes": ["Through its 4 As and 4 O, Ba shares faces with 4 Ba and 1 Sr, edges with 4 Mn and 4 Zn, and corners with 4 Ba, 4 Sr and 8 Zn. Through its 4 As and 4 O, Sr shares faces with 1 Ba, 4 Sr and 4 Mn, edges with 4 Zn, and corners with 4 Ba, 4 Sr and 8 Zn. Through its 1 As and 4 O, Mn shares faces with 4 Sr, edges with 4 Ba, and corners with 4 Mn (Mn–O–Mn 174°) and 4 Zn. Through its 4 As, Zn shares edges with 2 Ba, 2 Sr and 4 Zn, and corners with 4 Ba, 4 Sr, 2 Mn and 4 Zn (Zn–As–Zn 109 to 110°).", "The formation energy is relative to bcc Ba, fcc Sr (ferromagnetic in r²SCAN, unlike the real metal; the moments lower that metal by about 8 meV per Sr atom), antiferromagnetic δ-Mn (lower in r²SCAN than its usual form), hcp Zn, black As (not its usual form) and O₂ molecules.", "The magnetic order is undecided, since the lowest states are too close to rank with confidence.", "Its electrons could fill whole bands, but these overlap the next by at least 1.23 eV."]}, "run_times": {"relaxation_and_ground_state": ["The learned potential PET-OMat, first guess at the structure, which DFT may not use (9 atoms): 10 s on 4 vCPUs (AMD EPYC).", "r²SCAN single point, 7 runs (spin-polarised): from 13 s (9 atoms, 64 k-points) to 66 s (9 atoms, 576 k-points) on 4 vCPUs, summing to 3.5 min.", "r²SCAN single point, 5 runs (spin-polarised): from 10 s (18 atoms, 100 k-points, light settings) to 57 s (36 atoms, 144 k-points, light settings) on 16 vCPUs (AMD EPYC), summing to 2.4 min.", "r²SCAN relaxation (9 atoms, 243 k-points, spin-polarised, 6 steps): 13 s on 16 vCPUs (AMD EPYC).", "r²SCAN single point with band energies (18 atoms, 288 k-points, bands at 100 k-points, spin-polarised): 56 s on 16 vCPUs (AMD EPYC).", "Together these used 71 vCPU-minutes."]}}